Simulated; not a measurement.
{"formula": "MnNiPdAu", "space_group": "I-4m2", "property": "plasma frequency and Fermi velocity", "method": {"name": "r²SCAN", "program": "The DFT code and BoltzTraP2 26.3.1", "known_error": "In our tests on 28 metals, its plasma frequencies missed the measured ones by 13% in the median and were mostly too high, most of all in the magnets Fe and FeSn, at 1.7 and 2.6 times the measured."}, "notes": ["BoltzTraP2 interpolated the bands from 429 irreducible k-points. The sums over the Fermi surface are at 300 K, without spin–orbit coupling. The plasma frequency is Drude's, unscreened. All electrons are taken to have one mean free path λ, which isn't calculated. Correlations that make electrons heavier are left out.", "These are the figures of the magnetic order that is given, and can change much with that order.", "The remaining notes are on the crystal's structure and ground state.", "r²SCAN can give a metal moments that are too large, or that the real one lacks, and can choose the wrong order."], "values": {"plasma_frequency_eV": 3.51, "rms_fermi_velocity_1e5_m_per_s": 2.61, "resistivity_times_mean_free_path_1e-16_ohm_m2": 12.6, "lowest_plasma_frequency_eV": 3.21, "highest_plasma_frequency_eV": 3.65, "resistivity_times_mean_free_path_along_best_axis_1e-16_ohm_m2": 12.3, "resistivity_times_mean_free_path_along_worst_axis_1e-16_ohm_m2": 13.4}, "structure": {"cell": {"a": 3.915, "c": 7.501}, "sites": [["Mn", "2a", 0, 0, 0], ["Ni", "2b", 0, 0, 0.5], ["Pd", "2c", 0, 0.5, 0.25], ["Au", "2d", 0, 0.5, 0.75]], "relaxed_in": "r²SCAN", "starting_structure": "a calculated one from the Alexandria database"}, "ground_state": {"method": "r²SCAN", "program": "dft", "energy_above_hull_meV_per_atom": 97, "magnetic_order": "antiferromagnetic"}, "notes_on_the_results": {"notes": ["The plasma frequency is 3.65 eV in the ab plane and 3.21 along c, with a root mean square of 3.51. On their own k-mesh, these sums have 1.00 states per eV and atom at the Fermi level.", "The resistivity times λ is 12.3 × 10⁻¹⁶ Ω m² in the ab plane and 13.4 along c, with a harmonic mean of 12.6."]}, "run_times": {"this_property": ["r²SCAN single point with band energies, 5 runs (8 atoms, 810 k-points, spin-polarised): from 25 s (bands at 72 k-points) to 89 s (bands at 320 k-points) on 16 vCPUs, summing to 4.4 min.", "BoltzTraP2, band interpolation and Boltzmann transport, 3 runs (8 atoms, 18 bands): from 9 s (72 irreducible k-points) to 13 s (429 irreducible k-points) on 4 vCPUs (AMD EPYC), summing to 34 s.", "Together these used 73 vCPU-minutes."]}}